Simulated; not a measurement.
{"formula": "Ba2Ga3Ge", "space_group": "Fmmm", "property": "relaxed structure and formation energy", "method": {"name": "r²SCAN", "program": "dft", "known_error": "On alloys and other crystals with few anions or none in our tests, it missed measured formation enthalpies by 0.05 eV per atom and volumes by 1.5% on average. Its competing phases and elements may have used any of our builds. Put on one zero, their energies agreed within 0.13 meV per atom in nine of ten, but about one magnetic run in fifty ended in another state."}, "notes": ["A learned potential took the relaxation's first steps, and DFT finished it. No distortion of lower symmetry was looked for, except any that an order of spins or orbitals brings, so the crystal may be unstable against one.", "The hull is built from a list of measured and predicted phases of these elements, in the same method. Most of those were relaxed by a learned potential and then loosely by DFT, which in a few left the potential's cell as it was.", "The states at the Fermi level are averaged over about 0.1 eV.", "A label such as Ba1 counts that element's sites, in the structure's order.", "The formation energy is relative to bcc Ba, α-Ga and diamond Ge.", "Our list of phases has no other structure of this formula, so none was compared."], "values": {"formation_energy_eV_per_atom": -0.638, "energy_above_hull_meV_per_atom": 0, "cohesive_energy_eV_per_atom": 3.38, "band_gap_eV": 0.0, "states_at_fermi_level_per_eV_per_atom": 0.33, "unenhanced_sommerfeld_coefficient_mJ_per_K2_per_mol_of_atoms": 0.77, "density_g_per_cm3": 5.44, "volume_Å3_per_atom": 28.32, "magnetic_order": "none", "dimensions_of_bonding": 3, "is_polar": false, "nearest_neighbours_Å": {"Ga–Ga": 2.49, "Ga–Ge": 2.53, "Ba–Ge": 3.53}, "neighbours": {"Ba1": "4 Ge at 3.60 Å, 8 Ga (4 at 3.60 and 4 at 3.61 Å) and 6 Ba (4 at 4.37 and 2 at 4.38 Å)", "Ba2": "2 Ge at 3.53 Å, 10 Ga (4 at 3.54, 4 at 3.65 and 2 at 3.66 Å) and 6 Ba (4 at 4.37 and 2 at 4.38 Å)", "Ga1": "2 Ga at 2.49 Å, 1 Ge at 2.53 Å and 6 Ba (4 at 3.61 and 2 at 3.66 Å)", "Ga2": "2 Ga at 2.49 and 2.51 Å, 1 Ge at 2.56 Å and 6 Ba (2 at 3.54, 2 at 3.60 and 2 at 3.65 Å)", "Ge": "3 Ga (1 at 2.53 and 2 at 2.56 Å) and 6 Ba (2 at 3.53 and 4 at 3.60 Å)"}, "lowest_mixture_of_other_formulas": [{"formula": "Ba3Ga4Ge2", "space_group": "C2/m", "share_of_atoms": 0.75, "formation_energy_eV_per_atom": -0.644, "structure_is_from": "Alexandria"}, {"formula": "BaGa2", "space_group": "P6/mmm", "share_of_atoms": 0.25, "formation_energy_eV_per_atom": -0.577, "structure_is_from": "the Materials Project"}], "energy_above_that_mixture_meV_per_atom": -11}, "structure": {"cell": {"a": 8.754, "b": 10.258, "c": 15.136}, "sites": [["Ba", "8f", 0.25, 0.25, 0.25], ["Ba", "8h", 0, 0.24, 0], ["Ga", "8i", 0, 0, 0.3347], ["Ga", "16n", 0.2467, 0, 0.4171], ["Ge", "8i", 0, 0, 0.1674]], "relaxed_in": "r²SCAN", "before_relaxation": {"source": "a calculated one from the Open Quantum Materials Database", "space_group": "Fmmm", "cell": {"a": 8.867, "b": 10.223, "c": 15.352}, "sites": [["Ba", "8f", 0.25, 0.25, 0.25], ["Ba", "8h", 0, 0.2416, 0], ["Ga", "8i", 0, 0, 0.3346], ["Ga", "16n", 0.2475, 0, 0.4169], ["Ge", "8i", 0, 0, 0.1675]]}}, "notes_on_the_results": {"notes": ["The relaxed crystal is itself among the listed phases, one from OQMD.", "No lower state came from starting with parallel or opposed spins."]}, "run_times": {"relaxation_and_ground_state": ["The learned potential PET-MAD, first guess at the structure, which DFT may not use (12 atoms): 16 s on 4 vCPUs (Intel Xeon).", "r²SCAN single point, 10 runs: from 12 s (12 atoms, 96 k-points, spin-polarised, light settings) to 73 s (24 atoms, 48 k-points, spin-polarised, light settings) on 4 vCPUs, summing to 5.6 min.", "r²SCAN relaxation (12 atoms, 128 k-points, 5 steps): 49 s on 4 vCPUs (Intel Xeon Platinum 8259CL).", "r²SCAN single point with band energies (12 atoms, 147 k-points, bands at 137 k-points): 60 s on 4 vCPUs (Intel Xeon Platinum 8488C).", "Together these used 31 vCPU-minutes."]}}